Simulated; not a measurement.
{"formula": "SrY2O4", "space_group": "Pnma", "property": "lattice thermal conductivity", "of": {"temperature_K": 300}, "method": {"name": "the phonons' Boltzmann equation with three-phonon, four-phonon and isotope scattering, and wave-like tunnelling between branches, on forces from r²SCAN", "program": "The DFT code, phono3py 4.13 and FourPhonon 1.3, with our own scripts for the force constants", "known_error": "In our test of r²SCAN near 300 K on 44 crystals that are bonded in three dimensions, it lay typically 13% above single crystals' measured values and 50% above polycrystals', and one in ten was off by a factor of 2."}, "notes": ["The conductivity is a mean over directions, for the perfect lattice as it is at 0 K, whether or not that survives to this temperature.", "The force constants were fitted to the forces in 50 randomly displaced supercells, with Born charges found by perturbation theory with r²SCAN.", "The strongest bonds set the cubic forces' share, which says little of a loosely held atom.", "The carriers' medians are weighted by the heat that each mode carries, and that of the free path needn't be the product of the other two. These medians follow whichever modes still carry the heat, so more scattering can raise them.", "The carriers' speed along a direction is only its part that way, and the figures that name no direction are of the mean.", "Branches are counted from the lowest at each wavevector.", "The phonons' mesh has 195 wavevectors, and a listed mode's share of the heat is that of all its equivalent wavevectors together. The modes nearest Γ also stand for the longer waves that the mesh misses, so their shares, and those of the lowest frequencies, depend on the mesh.", "Tunnelling between branches is in the conductivity, and is left out of the shares of the heat and of the medians. Tunnelling isn't calculated again for any figure in grains, with one isotope or without four-phonon scattering.", "The grains' walls are taken to scatter every phonon.", "Wavevectors q are in the reciprocal axes of the conventional cell.", "The remaining notes are on the crystal's structure and ground state.", "The gap in r²SCAN is typically 20 to 30% too narrow, by our tests."], "values": {"conductivity_W_per_m_K": 4.4, "conductivity_by_axis_W_per_m_K": {"a": 3.1, "b": 7.2, "c": 2.9}, "isotopically_pure_conductivity_W_per_m_K": 4.4, "conductivity_in_100_nm_grains_W_per_m_K": 3.4, "lattice_thermal_diffusivity_mm2_per_s": 1.9, "isochoric_heat_capacity_MJ_per_m3_K": 2.37, "heat_carriers": {"median_free_path_nm": 19, "median_speed_km_per_s": 3.1, "median_lifetime_ps": 5.8, "percent_of_heat_capacity_that_carries_half_the_heat": 1.1}, "heat_carriers_along_the_best_direction": {"median_speed_km_per_s": 2.2, "median_lifetime_ps": 3.1, "percent_of_heat_capacity_that_carries_half_the_heat": 2.1}, "heat_carriers_along_the_worst_direction": {"median_speed_km_per_s": 2.4, "median_lifetime_ps": 11, "percent_of_heat_capacity_that_carries_half_the_heat": 0.22}, "frequency_below_which_heat_is_carried_cm-1": {"50%": 71, "90%": 193}, "percent_of_heat_by_frequency_cm-1": {"0 to 50": 27, "50 to 100": 36, "100 to 150": 17, "150 to 200": 10, "200 to 250": 4, "250 to 300": 2, "over 300": 4}, "percent_of_heat_by_branch": {"1": 18, "2": 22, "3": 12, "4": 3, "5": 6, "6": 2, "7 to 84": 39}, "modes_that_carry_the_most_heat": [{"branch": 3, "at": "q = (0, 1/13, 0)", "equivalent_wavevectors": 2, "frequency_cm-1": 54, "speed_km_per_s": 6.8, "lifetime_ps": 22, "percent_of_heat": 4.7}, {"branch": 2, "at": "q = (1/5, 1/13, 1/3)", "equivalent_wavevectors": 8, "frequency_cm-1": 51, "speed_km_per_s": 3.5, "lifetime_ps": 19, "percent_of_heat": 3.7}, {"branch": 3, "at": "q = (1/5, 1/13, 0)", "equivalent_wavevectors": 4, "frequency_cm-1": 62, "speed_km_per_s": 6.1, "lifetime_ps": 11, "percent_of_heat": 3.0}, {"branch": 2, "at": "q = (0, 1/13, 1/3)", "equivalent_wavevectors": 4, "frequency_cm-1": 46, "speed_km_per_s": 3.4, "lifetime_ps": 27, "percent_of_heat": 3.0}, {"branch": 2, "at": "q = (1/5, 0, 0)", "equivalent_wavevectors": 2, "frequency_cm-1": 22, "speed_km_per_s": 3.3, "lifetime_ps": 52, "percent_of_heat": 2.2}, {"branch": 1, "at": "q = (0, 0, 1/3)", "equivalent_wavevectors": 2, "frequency_cm-1": 31, "speed_km_per_s": 3.2, "lifetime_ps": 34, "percent_of_heat": 2.2}, {"branch": 1, "at": "q = (1/5, 1/13, 0)", "equivalent_wavevectors": 4, "frequency_cm-1": 35, "speed_km_per_s": 3.4, "lifetime_ps": 24, "percent_of_heat": 2.1}, {"branch": 1, "at": "q = (1/5, 0, 0)", "equivalent_wavevectors": 2, "frequency_cm-1": 21, "speed_km_per_s": 3.2, "lifetime_ps": 53, "percent_of_heat": 2.0}], "heat_capacity_weighted_anharmonic_linewidth_percent_of_frequency": 2.4, "cubic_forces_at_classical_thermal_displacements_percent_of_harmonic": 14, "four_phonon_percent_of_heat_carrying_phonons_scattering": 11, "tunnelling_percent_of_conductivity": 11}, "measured": ["Measured: thermal conductivity 7.6 W/(m K) (polycrystal, 99% dense, 300 K, laser flash with DSC heat capacity).", "Measured: thermal conductivity 7.6 W/(m K) (polycrystal, 300 K, 98.8% dense, laser flash)."], "structure": {"cell": {"a": 10.073, "b": 3.409, "c": 11.921}, "sites": [["Sr", "4c", 0.2472, 0.25, 0.1496], ["Y", "4c", 0.0769, 0.25, 0.3879], ["Y", "4c", 0.0771, 0.25, 0.8895], ["O", "4c", 0.075, 0.25, 0.5774], ["O", "4c", 0.2886, 0.25, 0.825], ["O", "4c", 0.3743, 0.25, 0.5199], ["O", "4c", 0.4855, 0.25, 0.2839]], "relaxed_in": "r²SCAN", "starting_structure": "a measured one from the Crystallography Open Database"}, "ground_state": {"method": "r²SCAN", "program": "dft", "energy_above_hull_meV_per_atom": 0, "magnetic_order": "none"}, "notes_on_the_results": {"notes": ["The conductivity would be 13% higher without four-phonon scattering, and 1% lower in the relaxation-time approximation.", "Our own correction for the longest sound waves, which phono3py's mesh samples poorly, gives 13% of the conductivity.", "A separate calculation of its harmonic spectrum, by frozen waves, found no imaginary mode at its own wavevectors."]}, "run_times": {"this_property": ["Drawing of randomly displaced supercells: 2 s on 4 vCPUs (AMD EPYC).", "r²SCAN single point, 54 runs: from 11 s (140 atoms, 1 k-point) to 80 s (140 atoms, 4 k-points) on 16 vCPUs, summing to 26 min.", "r²SCAN DFPT permittivity and Born charges with their ground state (28 atoms, 24 k-points, 24-point k-mesh for the field's response in a reduced basis): 5.2 min on 16 vCPUs (AMD EPYC).", "phono3py and FourPhonon, phonon Boltzmann transport with three-phonon scattering and randomly sampled four-phonon processes, after a fit of force constants to given forces (28 atoms, 195 three-phonon q-points): 3.5 min on 16 vCPUs (AMD EPYC).", "Together these used 9.2 vCPU-hours."]}}